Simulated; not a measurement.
{"material": "an amorphous solid of 5.0% H, 53.5% N, 41.5% Si by atoms, at 2.8 g/cm³", "nominal_atomic_percent": {"H": 5.0, "N": 53.55, "Si": 41.46}, "how_its_cells_were_made": "Learned potentials (NEPs) cooled 6 melts of about 104 atoms (starting temperature 4000 K) at 8.8 to 140 K/ps, at the stated density. Of several coolings of each, the amorphous one of lowest energy was annealed by the learned potential PET-MAD. The amorphous ones were 2 from NEP89 and 4 from the NEP fitted to PBEsol. VASP, in r²SCAN+rVV10 without spin, then relaxed each glass's atoms at 0 K. Springs hindered gas molecules from forming while it was hot. The density is an input. So fast a quench leaves far more dangling bonds than a real film has, and the composition may really crystallise or unmix.", "cell": "Number 6 of 6. One cell's values scatter about the glass's.", "atoms_in_the_cell": {"H": 5, "N": 57, "Si": 44}, "structure": {"method": "A learned potential's quench, last relaxed in r²SCAN+rVV10 by our DFT code.", "cubic_cell_side_angstrom": 10.654, "positions_angstrom": {"H": [[8.55, 1.99, 2.24], [1.44, 10.54, 9.81], [2.21, 4.64, 3.79], [4.52, 1.43, 5.47], [10.49, 5.1, 7.86]], "N": [[9.04, 4.67, 3.62], [9.1, 7.48, 9.02], [10.28, 1.31, 7.12], [6.4, 6.38, 8.58], [2.53, 1.26, 2.59], [4.72, 5.96, 0.07], [8.79, 2.09, 3.25], [6.29, 3.3, 4.27], [7.83, 7.1, 6.44], [4.62, 5.79, 2.52], [1.21, 0.25, 8.88], [6.66, 9.94, 10.17], [7.17, 6.99, 0.49], [8.38, 9.4, 1.66], [7.18, 4.14, 7.05], [3.33, 3.35, 8.83], [1.25, 8.03, 9.01], [5.08, 5.88, 5.97], [2.33, 1.75, 6.86], [4.38, 8.49, 9.48], [8.1, 1.73, 8.53], [0.11, 8.45, 0.77], [4.98, 2.25, 1.74], [9.24, 10.3, 4.22], [6.85, 4.38, 1.67], [4.31, 0.72, 8.85], [5.62, 8.77, 1.92], [9.06, 7.47, 3.84], [2.77, 7.64, 1.56], [8.41, 4.65, 9.44], [0.31, 3.32, 2.02], [6.07, 3.07, 9.72], [3.84, 9.63, 3.51], [7.63, 1.55, 5.8], [10.64, 5.69, 10.45], [2.63, 9.47, 7.46], [6.76, 6.02, 3.99], [0.87, 8.62, 3.65], [7.03, 8.79, 4.2], [3.9, 10.37, 0.69], [0.39, 3.08, 9.46], [4.97, 2.72, 6.99], [3.55, 6.59, 8.17], [0.48, 6.18, 2.38], [2.57, 4.58, 6.33], [10.57, 8.51, 6.61], [2.3, 4.75, 0.63], [9.55, 0.25, 10.11], [6.45, 0.58, 3.5], [8.35, 9.94, 7.73], [4.13, 1.59, 4.55], [0.38, 6.02, 5.08], [2.24, 1.97, 0.33], [1.33, 0.41, 4.78], [0.44, 3.11, 4.94], [0.18, 0.3, 2.01], [2.66, 7.35, 5.58]], "Si": [[10.0, 6.09, 3.69], [0.25, 10.28, 3.68], [7.29, 4.49, 3.36], [6.99, 8.73, 0.84], [2.8, 0.47, 7.96], [3.59, 1.34, 1.26], [5.06, 6.37, 4.12], [1.08, 7.79, 2.09], [8.52, 9.01, 3.34], [6.6, 5.85, 6.94], [1.16, 1.77, 1.72], [4.88, 10.07, 9.92], [10.14, 4.59, 9.21], [5.41, 2.02, 3.42], [4.89, 6.8, 9.26], [8.0, 0.94, 4.21], [0.69, 4.92, 1.25], [1.41, 4.6, 5.05], [2.14, 3.39, 10.07], [9.89, 9.98, 0.91], [8.89, 8.24, 7.39], [2.94, 8.14, 8.57], [10.0, 3.24, 3.5], [7.44, 3.42, 8.69], [8.59, 0.91, 7.05], [0.97, 7.65, 5.26], [5.77, 9.65, 3.45], [2.93, 0.51, 4.01], [10.5, 1.43, 8.95], [7.82, 6.36, 9.62], [10.61, 7.39, 10.01], [3.44, 5.97, 1.22], [3.26, 3.2, 7.08], [3.45, 6.08, 6.55], [3.89, 9.0, 1.78], [5.96, 5.8, 1.27], [4.13, 8.38, 5.08], [6.61, 2.73, 0.86], [0.86, 1.68, 5.92], [0.94, 9.24, 7.82], [7.99, 0.08, 9.32], [7.62, 7.28, 4.74], [6.47, 2.95, 6.0], [4.82, 2.44, 8.75]]}}, "density": {"method": "It's an input.", "g_per_cm3": 2.8}, "pressure": {"method": "The static pressure at that density, in r²SCAN+rVV10 by our DFT code.", "known_error": "It was within 1.5 GPa of VASP's in 19 films. It depends on the quench, and isn't a prediction of a deposited film's stress.", "gpa": -8.2}, "thermal_conductivity": {"method": "Calculated by the harmonic theory of Allen and Feldman, in r²SCAN+rVV10 without spin, by our plane-wave PAW DFT code. That relaxed the cell's atoms again at its volume, to 0.003 eV/Å, and found its force constants by perturbation theory, at 500 eV and the k-point (¼, ¼, ¼). They were interpolated to 4×4×4 wavevectors, with the long-ranged forces of the Born charges. A mode's diffusivity sums its couplings to the others by the heat flux, and we gave that sum's delta function a Gaussian's standard deviation of 1.7 meV, which is four spacings of the lower half of the modes. The modes have Bose–Einstein statistics, and the structure is frozen at every temperature. Anharmonicity, the long free paths of sound waves, any electrons' heat and a film's interfaces are left out.", "known_error": "It failed its check, and can read far too low. For 17 films of silicon nitride, silicon and carbon at room temperature, it gave a median 0.7 of the measured value, and 0.4 to 1.0 for eight in ten. It told them apart no better than one constant does. Hydrogenated silicon came out at a third of the measured value, and a bulk diamond-like carbon at under a tenth. Three carbon films read 0.8 to 1.5 at room temperature, and 0.4 to 0.9 at 100 K.", "cautions": ["Some of these results are doubtful; see the notes after them."], "at_300_k_w_per_m_k": 1.4, "along_x_y_and_z_at_300_k_w_per_m_k": [1.52, 1.42, 1.27], "by_temperature_w_per_m_k": {"100 K": 0.513, "150 K": 0.832, "200 K": 1.08, "250 K": 1.26, "300 K": 1.4, "400 K": 1.58, "500 K": 1.69, "600 K": 1.76}, "notes_on_the_results": {"cautions": ["In this cell, halving or doubling the Gaussian changes the value at 100 K by 21%."]}}, "dielectric_response": {"method": "Perturbation theory in r²SCAN+rVV10 by our DFT code, on a shifted 2×2×2 mesh, with the ions' part from the harmonic modes at Γ. One soft mode can dominate that part in a cell.", "known_error": "These weren't checked against measurements, and defect levels in a quenched cell's gap can inflate them. In 16 cells the electronic constant was a median 7% above that of a method in VASP, and the static one 11%.", "electronic_dielectric_constant": 4.3, "static_dielectric_constant": 9.03, "mean_born_charges_e": {"H": 0.08, "N": -2.49, "Si": 3.21}}, "run_times": ["r²SCAN+rVV10 relaxation, perturbation theory with a field and Allen–Feldman sums in our DFT code (106 atoms): 754 s on 16 vCPUs (AMD EPYC)."]}